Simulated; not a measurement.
{"formula": "HfNbAl", "space_group": "Imma", "property": "optical response and colour of a metal", "method": {"name": "r²SCAN", "program": "dft", "known_error": "In our tests on 21 metals, its reflectance near 633 nm missed the measured one by 4 percentage points in the median, but by 19 to 28 in copper, TiN and AuAl₂, and in an earlier test by 38 in VN."}, "notes": ["The spectrum is that of independent particles, without local fields or spin–orbit coupling. The free electrons' damping isn't calculated, but taken as 0.1 eV. The transitions between bands are smeared by 0.1 eV, and their lifetimes, which would smooth peaks and dips, are left out.", "A reflectance is a flat surface's at normal incidence, and the colour is that of its mirror reflection in daylight. They and ε are means over polarisations. The film is free-standing and has that mean ε, and the sunlight is AM1.5G. The sphere is far smaller than the wavelength, and a value for a range is a mean over photon energy.", "The lowest plasmon is taken as the first energy at which ε₁ rises through zero with an ε₂ under 2, or under 5 if that zero is sharp. The strongest peak of energy loss can lie far higher. Over 8 eV ε₁ often grazes zero, so the plasmon can be many eV wide, and another zero could have counted. Its energy hasn't been tested against measurement."], "structure": {"cell": {"a": 5.291, "b": 5.389, "c": 7.922}, "sites": [["Hf", "4e", 0, 0.25, 0.6213], ["Nb", "4c", 0.25, 0.25, 0.25], ["Al", "4a", 0, 0, 0]], "relaxed_in": "r²SCAN", "starting_structure": "a calculated one from the Alexandria database"}, "values": {"unscreened_plasma_energy_of_free_electrons_eV": 3.9, "least_unscreened_plasma_energy_over_polarisations_eV": 3.68, "polarisation_of_plasmon_and_onset": "along a", "lowest_plasmon_eV": 18.16, "interband_onset_eV": null, "reflectance_percent": {"450 nm": 56, "550 nm": 57, "633 nm": 58, "650 nm": 58}, "permittivity_at_633_nm": {"ε1": -2.0, "ε2": 24}, "interband_ε2": {"0.5 eV": 74, "0.75 eV": 52, "1 eV": 39, "1.25 eV": 31, "1.5 eV": 28, "2 eV": 23, "3 eV": 14, "5 eV": 7.1}, "plasmonic_quality_−ε1/ε2_at_633_nm": 0.08, "colour_CIELAB": {"L*": 80, "a*": 0, "b*": 2, "C*": 2}, "sunlight_absorbed_by_an_opaque_piece_percent": 39, "daylight_through_a_10_nm_film_percent": 20, "width_of_hyperbolic_range_eV": 0.0, "absorption_of_a_small_sphere_in_water_um2_per_um3": {"400 to 700 nm": 15, "700 to 1350 nm": 4.6}, "mean_interband_ε2_from_800_to_2500_nm": 43}, "ground_state": {"method": "r²SCAN", "program": "dft", "energy_above_hull_meV_per_atom": 59, "magnetic_order": "none"}, "notes_on_the_results": {"notes": ["The free electrons' plasma energy is 3.90 eV (4.3 along a, 3.7 along b and 3.7 along c). The plasmon is given for light polarised along a, where the crystal conducts best. That polarisation's ε₁ first rises through zero at 3.34 eV, but with an ε₂ of 13 that is too damped to count as a plasmon. The lowest zero that is sharp, or has little loss, is the plasmon at 18.16 eV.", "Up to 8 eV, the mean ε₂ of the transitions between bands has a local peak of 8.6 at 6.5 eV. For light polarised along a, the ε₂ of the transitions between bands is already over 1 at 0.3 eV, the lowest energy that is looked at, so no onset is given. A clear window, in which it stays under 1 just above the plasmon, is looked for only where the plasmon lies under 5 eV.", "The absorption of a small sphere of it in water has no strong, clear peak between 0.5 and 5 eV, but rises to 65 μm² per μm³ by 5 eV. The sphere's plasmon needs ε₁ near −3.5 and a small ε₂.", "From 5.12 eV to 6.64 eV, ε₁ is negative for one polarisation and positive for another, and that is the widest of several such stretches. But to count as hyperbolic it has to be larger in size than ε₂ in both, and no such range is 0.05 eV wide. Within that stretch it comes nearest at 5.58 eV, where ε is −1.0 + 9.4i along a, −1.0 + 5.7i along b and 0.97 + 5.5i along c."]}, "run_times": {"this_property": ["r²SCAN single point with independent-particle optics (6 atoms, 8×8×8 k-mesh, 97 bands, k·p interpolation between the k-points): 50 s on 4 vCPUs (AMD EPYC)."]}}